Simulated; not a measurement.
{"formula": "Sc2Se2S", "space_group": "C2/m", "property": "relaxed structure and formation energy", "method": {"name": "r²SCAN", "program": "dft", "known_error": "On compounds other than oxides and halides in our tests, it missed measured formation enthalpies by 0.06 eV per atom and volumes by 1.6% on average. Its competing phases and elements may have used any of our builds. Put on one zero, their energies agreed within 0.13 meV per atom in nine of ten, but about one magnetic run in fifty ended in another state."}, "notes": ["A learned potential took the relaxation's first steps, and DFT finished it. No distortion of lower symmetry was looked for, except any that an order of spins or orbitals brings, so the crystal may be unstable against one.", "The hull is built from a list of measured and predicted phases of these elements, in the same method. Most of those were relaxed by a learned potential and then loosely by DFT, which in a few left the potential's cell as it was.", "In our tests the cohesive energies of 22 transition metals missed by 0.4 eV per atom on average, and a compound carries its elements' errors in proportion.", "A label such as Sc1 counts that element's sites, in the structure's order.", "The formation energy is relative to hcp Sc (ferromagnetic in r²SCAN, unlike the real metal; the moments lower that metal by about 40 meV per Sc atom), trigonal Se and orthorhombic S₈."], "structure": {"cell": {"a": 6.524, "b": 11.458, "c": 6.487, "beta": 107.19}, "sites": [["Sc", "2a", 0, 0, 0], ["Sc", "2d", 0, 0.5, 0.5], ["Sc", "4g", 0, 0.3376, 0], ["Se", "8j", 0.2422, 0.164, 0.252], ["S", "4i", 0.2746, 0, 0.7685]], "relaxed_in": "r²SCAN", "before_relaxation": {"source": "a calculated one, made by putting other elements into a structure from the Materials Project or the Crystallography Open Database and relaxing it with the learned potential PET-OMat", "space_group": "C2/m", "cell": {"a": 6.518, "b": 11.493, "c": 6.503, "beta": 107.4}, "sites": [["Sc", "2a", 0, 0, 0], ["Sc", "2d", 0, 0.5, 0.5], ["Sc", "4g", 0, 0.3388, 0], ["Se", "8j", 0.2424, 0.1645, 0.2535], ["S", "4i", 0.2718, 0, 0.7669]]}}, "values": {"formation_energy_eV_per_atom": -2.038, "energy_above_hull_meV_per_atom": 8, "cohesive_energy_eV_per_atom": 5.25, "band_gap_eV": 1.01, "gap_is_direct": false, "least_direct_gap_eV": 1.78, "density_g_per_cm3": 4.01, "volume_Å3_per_atom": 23.16, "magnetic_order": "none", "dimensions_of_bonding": 3, "is_polar": false, "nearest_neighbours_Å": {"Sc–S": 2.56, "Sc–Se": 2.67}, "neighbours": {"Sc1": "2 S at 2.66 Å and 4 Se at 2.68 Å [ScS₂Se₄ octahedron]", "Sc2": "2 S at 2.59 Å and 4 Se at 2.71 Å [ScS₂Se₄ octahedron]", "Sc3": "2 S at 2.56 Å and 4 Se (2 at 2.67 and 2 at 2.76 Å) [ScS₂Se₄ octahedron]", "Se": "4 Sc at 2.67 to 2.76 Å", "S": "4 Sc (2 at 2.56, 1 at 2.59 and 1 at 2.66 Å)"}, "shortest_distances_of_other_pairs_Å": {"Sc–Sc": 3.72}, "lowest_mixture_of_other_formulas": [{"formula": "Sc2Se3", "space_group": "Fddd", "share_of_atoms": 0.667, "formation_energy_eV_per_atom": -1.97, "structure_is_from": "the Materials Project"}, {"formula": "Sc2S3", "space_group": "Fddd", "share_of_atoms": 0.333, "formation_energy_eV_per_atom": -2.197, "structure_is_from": "the Materials Project"}], "energy_above_that_mixture_meV_per_atom": 8}, "notes_on_the_results": {"notes": ["Through their 4 Se and 2 S, Sc1 and Sc3 each share edges with 8 Sc, and corners with 2 Sc (Sc–S/Se–Sc 173 to 177°). Through its 4 Se and 2 S, Sc2 shares edges with 6 Sc, and corners with 6 Sc (Sc–S/Se–Sc 173 to 177°).", "Another structure of this formula, one from Alexandria in space group Immm, lies 27 meV per atom above the crystal.", "No moments survive from a start with parallel spins.", "The band gap is indirect, from Γ to the zone-boundary point k = (0.5, 0.5, −0.5). The least direct gap lies at the zone-boundary point k = (0.5, 0.5, −0.5). Here k is in the reciprocal axes of the conventional cell.", "At its size, the gap in r²SCAN is typically 20 to 40% too narrow, by our tests, and can be under half the real one."]}, "run_times": {"relaxation_and_ground_state": ["The learned potential PET-MAD, first guess at the structure, which DFT may not use (10 atoms): 13 s on 4 vCPUs (AMD EPYC).", "r²SCAN single point, 2 runs (10 atoms): 17 s (192 k-points) and 20 s (36 k-points, spin-polarised) on 4 vCPUs (Intel Xeon Platinum 8488C).", "r²SCAN relaxation (10 atoms, 36 k-points, 4 steps): 9 s on 4 vCPUs (Intel Xeon 6975P-C).", "r²SCAN single point with band energies, 2 runs (10 atoms, 36 k-points): 7 s (bands at 17 k-points) and 13 s (bands at 75 k-points) on 4 vCPUs (AMD EPYC).", "Together these used 5.3 vCPU-minutes."]}}